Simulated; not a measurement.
{"formula": "GaAsO4", "space_group": "P3_121", "property": "effective masses", "method": {"name": "r²SCAN without spin–orbit coupling or phonons, as the bare bands' conductivity masses, averaged over each edge's carriers at 300 K", "program": "The DFT code and BoltzTraP2 26.3.1"}, "notes": ["A carrier's mass is the harmonic mean over directions.", "The distance to the next band is the least at one k-point, among the states within 0.1 eV of the edge.", "The remaining notes are on the crystal's structure and ground state.", "The gap in r²SCAN is typically 20 to 30% too narrow, by our tests."], "caution": "Some of these results are doubtful; see the notes after them.", "structure": {"cell": {"a": 4.999, "c": 11.441}, "sites": [["Ga", "3a", 0.4511, 0, "1/3"], ["As", "3b", 0.4492, 0, "5/6"], ["O", "6c", 0.0801, 0.6826, 0.2835], ["O", "6c", 0.1015, 0.7044, 0.7949]], "relaxed_in": "r²SCAN", "starting_structure": "a measured one from the Crystallography Open Database"}, "values": {"electron_mass_mₑ": 0.44, "electron_masses_by_direction_mₑ": {"in the ab plane": 0.45, "along c": 0.41}, "electron_density_of_states_mass_mₑ": 0.43, "effective_density_of_conduction_states_at_300_K_per_cm3": 7.1e+18, "conduction_bottom_at": "Γ", "distance_to_the_next_conduction_band_eV": 1.32, "hole_mass_mₑ": 12, "hole_masses_by_direction_mₑ": {"in the ab plane": 15, "along c": 9.7}, "hole_density_of_states_mass_mₑ": 25, "effective_density_of_valence_states_at_300_K_per_cm3": 3.1e+21, "valence_top_at": "M", "distance_to_the_next_valence_band_eV": 0.0}, "ground_state": {"method": "r²SCAN", "program": "dft", "energy_above_hull_meV_per_atom": 0, "magnetic_order": "none"}, "notes_on_the_results": {"on_the_method": {"known_error": "We have no test on bands as narrow as its holes', whose masses depend strongly on the functional, and whose real carriers often hop as small polarons, while in our tests the electrons' masses of 12 semiconductors were 8% off HSE06's."}}, "run_times": {"this_property": ["r²SCAN single point with band energies, 2 runs (18 atoms, 50 k-points): 24 s (bands at 12 k-points) and 44 s (bands at 31 k-points) on 4 vCPUs (AMD EPYC).", "r²SCAN single point with band energies, 4 runs (18 atoms, 50 k-points): from 31 s (bands at 138 k-points) to 51 s (bands at 320 k-points) on 16 vCPUs (Intel Xeon), summing to 2.9 min.", "BoltzTraP2, band interpolation and Boltzmann transport (18 atoms, 8 bands, 350 irreducible k-points): 13 s on 4 vCPUs (Intel Xeon).", "Together these used 51 vCPU-minutes."]}}